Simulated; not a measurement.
{"title": "HF breaking the last Si–C back bond of (*CH₂)SiF₂(CH₃), on α-cristobalite SiO₂(101) with 4.9 single silanols per nm²", "sort": "cleavage of the last back bond", "process": "chemical etching, by neutral molecules or atoms in a vacuum, with no ions, light or solvent", "equation": "(*CH₂)SiF₂(CH₃) + HF(g) → *CH₃ + SiF₃(CH₃)(g)", "notation": "A star marks an atom that is bound to the rest of the solid, a dot a dangling bond, and (g) one molecule or atom in the gas.", "surface": "α-cristobalite SiO₂(101) with 4.9 single silanols per nm². In place of one OH, a further Si atom with CH₃, F and F was bound to the surface through CH₂.", "molecules": ["HF, hydrogen fluoride"], "series": [{"series": "A molecule breaks one of a surface atom's bonds (the proton's relay: none; the surface: α-cristobalite SiO₂(101) with 4.9 single silanols per nm²; the site: 1; the bond: to *CH₂ (a back bond); the atom's end groups: F₂(CH₃); the atom's bonds to the solid: 1; the added atom: Si through CH₂)", "what_changes": "the etchant", "here": "HF"}, {"series": "A molecule breaks one of a surface atom's bonds (the etchant: HF; the surface: α-cristobalite SiO₂(101) with 4.9 single silanols per nm²; the site: 1; the bond: to *CH₂ (a back bond); the atom's end groups: F₂(CH₃); the atom's bonds to the solid: 1; the added atom: Si through CH₂)", "what_changes": "the proton's relay", "here": "none"}, {"series": "A molecule breaks one of a surface atom's bonds (the etchant: HF; the proton's relay: none; the surface: α-cristobalite SiO₂(101) with 4.9 single silanols per nm²; the site: 1; the bond: to *CH₂ (a back bond); the atom's bonds to the solid: 1; the added atom: Si through CH₂)", "what_changes": "the atom's end groups", "here": "F₂(CH₃)"}], "method": {"slab": "The slab was cut from the bulk crystal, with two sheets of tetrahedra. Its lowest layers are held at the bulk's places, and their cut bonds are capped with H. Its top was annealed with the learned potential PET-MAD-S 1.6, and r²SCAN+rVV10 then chose among several forms. For this record DFT relaxed all but the 40 held atoms of the slab's 120 (Si₃₃C₂H₂₀O₆₃F₂), in a periodic cell of 12.86 by 12.86 Å at 99° (1.63 nm²) that is 25 Å high. The cell's sides and the held atoms' places were set beforehand, with our DFT code, another plane-wave PAW code.", "dft": "Plane-wave PAW DFT in VASP 6.6.1, with a cutoff of 500 eV, the Γ point alone, Gaussian smearing of 0.01 eV and a dipole correction. Each gas is one molecule in a box, at the same cutoff. The PAW datasets are VASP's C_GW_new, F_GW_new, H_GW, O_GW_new and Si, whose projectors are applied in real space on slabs. Structures were converged on r²SCAN+rVV10's own forces, to 0.03 eV/Å unless a doubt says otherwise, by our optimiser, in which a learned potential only chooses the next point. Each energy is then a single point from a fresh start, with its total moment held at a whole number. Where a closed shell on a slab had orbitals that polarise easily, or a narrow gap, a start with opposed moments was tried too, and a triplet if that won, if the gap was narrow or, in r²SCAN+rVV10, if one atom had filled and empty levels close together. A molecule with a small gap was tried at other total moments. Other methods began from r²SCAN+rVV10's moments, and on a slab kept an open shell's total. The lowest state is given, and that search can miss a lower one. The values in HSE06-D3(BJ), rev-vdW-DF2 and RPBE are such single points on r²SCAN+rVV10's structures, and not those methods' own minima or saddles. RPBE has no dispersion term, so can put a state that dispersion binds, as it does a large adsorbed molecule, far too high. Short launches in RPBE start each run, seed its spins, and print the charges of r²SCAN+rVV10's orbitals, which they then hold still. Their energies and forces, of which VASP can warn, aren't used. HSE06's exact exchange is on VASP's coarser grid (PRECFOCK = Fast), which by an estimate puts about 1% of such cases off by 0.02 to 0.05 eV, or over 10% of a small value.", "search": "Paths were searched with the potential PET-MAD (PET-MAD-S 1.6, learned from r²SCAN without spin), with D3(BJ) added. From 1 choice of reacting atoms it relaxed 185 poses with the bonds half made, tried to climb from 15 of them to saddles, and drove the bonds from 16 other starts, and found 30 paths, repeats included. 5 of the lowest paths were then tried in DFT. The record gives one that runs downhill from the gas if there is one, and otherwise the lowest, preferring those without side reactions. Each saddle has a negative curvature in DFT, and was followed down on both sides. A lower path, or another reaction altogether, may exist. Any barrier between the gas and the path's start wasn't searched for in DFT. Beside those counts, a second search from 24 new starts, with another learned potential, offered DFT two further paths. The lowest product was also sought by a second search, from new starts. Adsorbed forms were then sought again, by 268 relaxations on PET-MAD, this time also keeping those in which a proton passes to a base. DFT relaxed 2 of the new forms, which gave the adsorbed complex. That further search for adsorbed forms also began on O atoms within 5.8 Å of the reacting atom, as it did in only a few like steps.", "clusters": "A value “on a cluster” is the slab's in HSE06-D3(BJ), plus the named method's less HSE06-D3(BJ)'s on C2H9F3Si2, which is cut from each structure around the reacting atoms, with H on its 3 cut bonds. A gas is its own cluster. Those runs are PySCF's, all-electron and scalar-relativistic (X2C), with density fitting and no counterpoise correction. The functionals are in x2c-TZVPPall with added diffuse functions, and the VV10 and rVV10 terms are evaluated on densities that were converged without them. CCSD(T) is on restricted Hartree–Fock orbitals in x2c-TZVPPall, with a frozen core, and without the empty natural orbitals that MP2 and HSE06 hardly fill. MP2 adds those orbitals and the step to x2c-QZVPPall with diffuse functions, without extrapolating. Whatever the cluster leaves out, such as most of a molecule's binding by dispersion, stays the hybrid's. As a test of the cut, the change from r²SCAN+rVV10 to HSE06-D3(BJ) in the reaction energy differs by 0.03 eV between cluster and slab, or 3% of that value. In six steps of deposition, ωB97M-V's values on a cluster lay a mean 0.07 eV (6%) from its values on the whole slab in our DFT code, mostly binding more, and 0.19 eV (25%) for one adsorption.", "zero_point_terms": "They are harmonic, from the vibrations of 13 atoms at and around the reacting bonds, with all the others held. DFT's are from central differences of 0.03 Å, which soften the turning of an X–H, so that a free H₂'s or HF's reads up to about 200i cm⁻¹. "}, "known_errors": ["Where 17 saddles from the same search were set against experiments, mostly for small molecules on silicon and metals, r²SCAN+rVV10's energy from the gas was off by 0.38 eV on average (70% of their mean size), and too low in 16. Against seven measured activation energies of eliminations from silanes, halodisilanes and germanes in the gas, r²SCAN+rVV10 with zero-point terms was off by 0.18 eV on average (8%), and missed our mark on the changes between like reactions (0.28 eV off, or about 100% of their mean size). On those molecules ωB97M-V (7%) and CCSD(T) (5%) met our marks. The highest step of one atom's removal didn't predict the measured activation energies of eight whole etches of Si and SiO₂, and missed our mark. Three of those, all by halogens or their atoms, had a stage for which no path to a stable product was found, and the other five were off by 0.8 eV on average (about 80%). These checks, and any counts of repeated searches, are from calculations in our DFT code, another code. The quickest 26 of 28 steps that were searched afresh in both codes had the same sort of outcome, though in one a search found only a part of the path. Their r²SCAN+rVV10 barriers and other energies differed by a mean 0.018 eV (under 2%), and by at most 0.05 eV but for two reaction energies (0.13 and 0.28 eV), whose searches probably found different products. The other 2 weren't compared.", "In a random 44 steps with a whole barrier, a harder search from another seed moved that by a mean 0.04 eV (3%), and lowered no highest saddle by over 0.05 eV, but in two it found only a barrier 0.3 or 0.5 eV (5 or 48%) higher. Of eight with a partial or stray path, it lowered one by 1.05 eV (75% of those barriers' mean). Of 11 with no barrier, it gave a saddle in one. ", "Energies are electronic ones, extrapolated to no smearing, with no zero-point, thermal or entropy terms and no spin–orbit coupling. They hold for this slab and coverage, and the slab's size wasn't varied for this case.", "A lower adsorbed form may still lie nearby. "], "doubts": ["Some of these results are doubtful; see the notes after them."], "reacting_bonds": {"mechanism_searched": "The reacting Si atom gains F, and the C atom from which it parts gains H.", "site_and_mechanism": "directly", "bonds_to_form": ["Si112–F121", "C111–H122"], "bonds_to_break": ["F121–H122", "Si112–C111"]}, "outcome": "One saddle was found on the path.", "values": [{"quantity": "barrier", "definition": "The energy of the saddle less that of the adsorbed complex. The path itself starts 0.43 eV above the latter, and no barrier between those two was calculated.", "eV": {"r²SCAN+rVV10": 1.94, "CCSD(T) on a cluster": null, "HSE06-D3(BJ)": 2.09, "rev-vdW-DF2": 1.94, "RPBE": 2.14, "ωB97M-V on a cluster": null}, "agreement": "The slab's 3 methods with dispersion span 0.15 eV, or 8% of r²SCAN+rVV10's value.", "zero_point_term_to_add_eV": {"r²SCAN+rVV10": -0.09}}, {"quantity": "saddle's energy from the gas", "definition": "The energy of the saddle less that of the reactants apart. It's negative where the saddle lies below the gas's level.", "eV": {"r²SCAN+rVV10": 1.18, "CCSD(T) on a cluster": 1.56, "HSE06-D3(BJ)": 1.38, "rev-vdW-DF2": 1.23, "RPBE": 1.65, "ωB97M-V on a cluster": 1.41}, "agreement": "The slab's 3 methods with dispersion agree on the sign, and span 0.20 eV, or 17% of r²SCAN+rVV10's value. RPBE, without dispersion, has the same sign as r²SCAN+rVV10.", "zero_point_term_to_add_eV": {"r²SCAN+rVV10": -0.02}}, {"quantity": "reverse barrier", "definition": "The energy of the saddle less that of the path's end.", "eV": {"r²SCAN+rVV10": 2.73, "CCSD(T) on a cluster": 3.07, "HSE06-D3(BJ)": 2.79, "rev-vdW-DF2": 2.66, "RPBE": 3.02, "ωB97M-V on a cluster": 2.88}, "agreement": "The slab's 3 methods with dispersion span 0.13 eV, or 5% of r²SCAN+rVV10's value.", "zero_point_term_to_add_eV": {"r²SCAN+rVV10": -0.11}}, {"quantity": "adsorption energy", "definition": "The energy of the adsorbed complex less that of the reactants apart. It's negative where the gas binds, before it reacts. Only places near the reacting sites were searched.", "eV": {"r²SCAN+rVV10": -0.76, "CCSD(T) on a cluster": null, "HSE06-D3(BJ)": -0.72, "rev-vdW-DF2": -0.71, "RPBE": -0.48, "ωB97M-V on a cluster": null}, "agreement": "The slab's 3 methods with dispersion agree on the sign, and span 0.05 eV, or 7% of r²SCAN+rVV10's value. RPBE, without dispersion, has the same sign as r²SCAN+rVV10.", "zero_point_term_to_add_eV": {"r²SCAN+rVV10": 0.07}}, {"quantity": "reaction energy", "definition": "The energy of the products apart less that of the reactants apart. It's negative where the step releases energy. The surface after was relaxed from this path's end, and may not be in its lowest form.", "eV": {"r²SCAN+rVV10": -1.19, "CCSD(T) on a cluster": -1.14, "HSE06-D3(BJ)": -1.02, "rev-vdW-DF2": -1.1, "RPBE": -1.48, "ωB97M-V on a cluster": -1.1}, "agreement": "The slab's 3 methods with dispersion agree on the sign, and span 0.17 eV, or 14% of r²SCAN+rVV10's value. RPBE, without dispersion, has the same sign as r²SCAN+rVV10.", "zero_point_term_to_add_eV": {"r²SCAN+rVV10": 0.08}}, {"quantity": "reaction energy before anything leaves", "definition": "The energy of the path's end less that of the reactants apart.", "eV": {"r²SCAN+rVV10": -1.55, "CCSD(T) on a cluster": -1.51, "HSE06-D3(BJ)": -1.41, "rev-vdW-DF2": -1.44, "RPBE": -1.37, "ωB97M-V on a cluster": -1.48}, "agreement": "The slab's 3 methods with dispersion agree on the sign, and span 0.14 eV, or 9% of r²SCAN+rVV10's value. RPBE, without dispersion, has the same sign as r²SCAN+rVV10.", "zero_point_term_to_add_eV": {"r²SCAN+rVV10": 0.09}}, {"quantity": "desorption energy of what leaves", "definition": "The energy of the products apart less that of the path's end. It includes the surface's relaxation afterwards, and no barrier to it was searched for.", "eV": {"r²SCAN+rVV10": 0.37, "CCSD(T) on a cluster": 0.37, "HSE06-D3(BJ)": 0.39, "rev-vdW-DF2": 0.33, "RPBE": -0.11, "ωB97M-V on a cluster": 0.38}, "agreement": "The slab's 3 methods with dispersion agree on the sign, and span 0.06 eV, or 16% of r²SCAN+rVV10's value. RPBE, without dispersion, has the opposite sign to r²SCAN+rVV10.", "zero_point_term_to_add_eV": {"r²SCAN+rVV10": -0.01}}], "rate_constants": {"about": "log₁₀ of rates in s⁻¹ over one saddle at one site, by harmonic transition-state theory. Each takes its method's energies, and r²SCAN+rVV10's quantum vibrations of the atoms that the zero-point terms cover, with those under 50 cm⁻¹ raised to that. The spread is that of the methods with dispersion. It isn't the whole error, since tunnelling, other paths, anharmonic motion and the other atoms' entropy are left out. None is given where a barrier is too low for the theory, or from a molecule that the method binds by under 3kT. They haven't been checked against measurements, and aren't rates of growth or etching.", "tables": [{"of": "From the gas over the saddle. It's for a free site and an ideal gas at 1 Torr, and holds while adsorbed molecules mostly desorb again. None is given where they would mostly fill the site.", "rates": [{"celsius": 250, "log10_per_second": {"r²SCAN+rVV10": -8.2, "CCSD(T) on a cluster": -11.9, "HSE06-D3(BJ)": -10.1, "rev-vdW-DF2": -8.7, "RPBE": -12.8, "ωB97M-V on a cluster": -10.4}, "spread_in_decades": 3.7}, {"celsius": 600, "log10_per_second": {"r²SCAN+rVV10": -3.8, "CCSD(T) on a cluster": -6.0, "HSE06-D3(BJ)": -4.9, "rev-vdW-DF2": -4.1, "RPBE": -6.5, "ωB97M-V on a cluster": -5.1}, "spread_in_decades": 2.2}]}, {"of": "From the adsorbed complex over the saddle. The molecule can desorb instead, so this doesn't rank gases by how readily they react.", "rates": [{"celsius": 25, "log10_per_second": {"r²SCAN+rVV10": -18.6, "HSE06-D3(BJ)": -21.2, "rev-vdW-DF2": -18.6, "RPBE": -21.9}, "spread_in_decades": 2.6}, {"celsius": 250, "log10_per_second": {"r²SCAN+rVV10": -5.2, "HSE06-D3(BJ)": -6.7, "rev-vdW-DF2": -5.1, "RPBE": -7.1}, "spread_in_decades": 1.6}, {"celsius": 600, "log10_per_second": {"r²SCAN+rVV10": 2.0, "HSE06-D3(BJ)": 1.1, "rev-vdW-DF2": 2.0, "RPBE": 0.9}, "spread_in_decades": 0.9}]}, {"of": "Backwards from the path's end over the saddle. The molecule can desorb instead, so this doesn't rank gases by how readily they react.", "rates": [{"celsius": 25, "log10_per_second": {"r²SCAN+rVV10": -32.9, "CCSD(T) on a cluster": -38.6, "HSE06-D3(BJ)": -33.9, "rev-vdW-DF2": -31.8, "RPBE": null, "ωB97M-V on a cluster": -35.5}, "spread_in_decades": 6.8}, {"celsius": 250, "log10_per_second": {"r²SCAN+rVV10": -14.0, "CCSD(T) on a cluster": -17.3, "HSE06-D3(BJ)": -14.6, "rev-vdW-DF2": -13.4, "RPBE": null, "ωB97M-V on a cluster": -15.5}, "spread_in_decades": 3.9}, {"celsius": 600, "log10_per_second": {"r²SCAN+rVV10": -3.9, "CCSD(T) on a cluster": -5.9, "HSE06-D3(BJ)": -4.3, "rev-vdW-DF2": -3.6, "RPBE": null, "ωB97M-V on a cluster": -4.8}, "spread_in_decades": 2.3}]}]}, "notes": ["A separate search over sites and conformers found no product of this equation alone that lies more than 0.05 eV below this path's.", "CCSD(T) on a cluster gave no energy for the adsorbed complex. That calculation wasn't run.", "ωB97M-V on a cluster gave no energy for the adsorbed complex. That calculation wasn't run."], "states": {"about": "All of these are r²SCAN+rVV10's, unless a key names another method. An atom's number is its place in the cell, and a bonded neighbour is any atom within about 1.3 times the sum of the covalent radii, which at a saddle can be a mere contact. Energies count from the surface before the step, with any arriving gas far away. An imaginary wavenumber is from DFT's curvature along a direction that the optimiser's model gave, so its size is roughly a lower limit. Stiff vibrations are the harmonic ones above 1300 cm⁻¹, of the atoms around the reacting bonds alone. A slab's gap and edges are those of the whole thin slab at its k-points, surface states and underside included, so they aren't the material's own. Where a molecule has no bound empty level, its LUMO is a state of its box. The dipole is the whole cell's, and is positive where its positive end is on top. Bader's charges are from VASP's smooth valence density, in basins that critic2 found, and in tests lay up to 0.23 e from those of our DFT code (about 6% of Si's, and 10% of H's). Bader's charges are left out where their basins were doubtful, and on a slab with covalent bonds between like atoms, where their signs can mislead. Hirshfeld's are on another scale, and are usually several times smaller. ", "in_order": [{"state": "the surface before the step", "is": "a minimum", "lengths_Å": {"Si112–C111": 1.84}, "stiff_vibrations_per_cm": [1367, 1435, 1436, 3025, 3026, 3082, 3107, 3118], "bonded_neighbours_Å": {"C111": "H119 1.10, H120 1.10, Si81 1.84, Si112 1.84", "Si112": "F118 1.59, F117 1.61, C113 1.84, C111 1.84"}, "bader_charges_e": {"C111": -1.43, "Si112": 3.03}, "hirshfeld_charges_e": {"C111": -0.26, "Si112": 0.53}, "gap_eV": {"r²SCAN+rVV10": 6.54, "HSE06-D3(BJ)": 7.41}, "band_edges_from_the_vacuum_eV": {"r²SCAN+rVV10": {"highest_filled": -8.06, "lowest_empty": -1.51}, "HSE06-D3(BJ)": {"highest_filled": -8.8, "lowest_empty": -1.39}}, "dipole_e_Å": -0.04, "angles_deg": {"Si112–C111–Si81": 113}}, {"state": "the arriving gas", "is": "a molecule of HF", "lengths_Å": {"F121–H122": 0.92}, "stiff_vibrations_per_cm": [4055], "bonded_neighbours_Å": {"F121": "H122 0.92", "H122": "F121 0.92"}, "bader_charges_e": {"F121": -0.77, "H122": 0.77}, "hirshfeld_charges_e": {"F121": -0.22, "H122": 0.22}, "homo_lumo_gap_eV": {"r²SCAN+rVV10": 9.72, "HSE06-D3(BJ)": 10.73}}, {"state": "the adsorbed complex", "is": "a minimum off the path, the lowest that was found with the gas whole, which may lie at another site", "energy_eV": -0.76, "lengths_Å": {"F121–H122": 0.99, "H122–O105": 1.45, "F121–H104": 1.82}, "bonded_neighbours_Å": {"H104": "O100 0.97", "O105": "H108 0.97, Si82 1.65", "F121": "H122 0.99", "H122": "F121 0.99"}, "bader_charges_e": {"H104": 0.7, "O105": -1.46, "F121": -0.81, "H122": 0.77, "sum over the atoms from the gas": -0.04}, "hirshfeld_charges_e": {"H104": 0.13, "O105": -0.23, "F121": -0.17, "H122": 0.13}, "gap_eV": {"r²SCAN+rVV10": 6.59, "HSE06-D3(BJ)": 7.49}, "dipole_e_Å": -0.11}, {"state": "the path's start", "is": "a minimum", "energy_eV": -0.33, "lengths_Å": {"Si112–F121": 3.46, "C111–H122": 2.81, "F121–H122": 0.94, "Si112–C111": 1.84}}, {"state": "the saddle", "is": "a saddle", "energy_eV": 1.18, "lengths_Å": {"Si112–F121": 1.84, "C111–H122": 1.31, "F121–H122": 1.24, "Si112–C111": 2.06}, "angles_deg": {"H122–F121–Si112": 69, "C111–Si112–F121": 78, "F121–H122–C111": 151, "Si112–C111–H122": 60}, "imaginary_wavenumber_per_cm": 795, "bonded_neighbours_Å": {"C111": "H119 1.09, H120 1.12, H122 1.31, Si81 1.86, Si112 2.06", "Si112": "F118 1.59, F117 1.68, F121 1.84, H122 1.81, C113 1.84, C111 2.06", "F121": "H122 1.24, Si112 1.84", "H122": "F121 1.24, C111 1.31, Si112 1.81"}, "bader_charges_e": {"C111": -1.38, "Si112": 3.08, "F121": -0.79, "H122": 0.49}, "hirshfeld_charges_e": {"C111": -0.21, "Si112": 0.52, "F121": -0.16, "H122": 0.1}, "gap_eV": {"r²SCAN+rVV10": 6.67, "HSE06-D3(BJ)": 7.76}, "dipole_e_Å": -0.27}, {"state": "the path's end", "is": "a minimum", "energy_eV": -1.55, "lengths_Å": {"Si112–F121": 1.58, "C111–H122": 1.09, "F121–H122": 2.86, "Si112–C111": 4.04}, "bonded_neighbours_Å": {"C111": "H122 1.09, H119 1.09, H120 1.09, Si81 1.83", "Si112": "F118 1.58, F121 1.58, F117 1.60, C113 1.82", "F121": "Si112 1.58", "H122": "C111 1.09"}, "bader_charges_e": {"C111": -0.69, "Si112": 3.14, "F121": -0.84, "H122": 0.0}, "hirshfeld_charges_e": {"C111": -0.21, "Si112": 0.6, "F121": -0.19, "H122": 0.04}, "gap_eV": {"r²SCAN+rVV10": 6.66, "HSE06-D3(BJ)": 7.62}, "dipole_e_Å": -0.05}, {"state": "the surface after the step", "is": "a minimum", "lengths_Å": {"C111–H122": 1.09}, "stiff_vibrations_per_cm": [1433, 1441, 3028, 3111, 3118], "bonded_neighbours_Å": {"C111": "H119 1.09, H122 1.09, H120 1.09, Si81 1.83", "H122": "C111 1.09"}, "bader_charges_e": {"C111": -0.76, "H122": 0.01}, "hirshfeld_charges_e": {"C111": -0.21, "H122": 0.05}, "gap_eV": {"r²SCAN+rVV10": 6.63, "HSE06-D3(BJ)": 7.57}, "band_edges_from_the_vacuum_eV": {"r²SCAN+rVV10": {"highest_filled": -7.99, "lowest_empty": -1.36}, "HSE06-D3(BJ)": {"highest_filled": -8.84, "lowest_empty": -1.27}}, "dipole_e_Å": 0.14}, {"state": "the leaving gas", "is": "a molecule of SiCH₃F₃", "lengths_Å": {"Si112–F121": 1.58}, "stiff_vibrations_per_cm": [1442, 1444, 3040, 3126, 3128], "bonded_neighbours_Å": {"Si112": "F121 1.58, F118 1.58, F117 1.58, C113 1.82", "F121": "Si112 1.58"}, "bader_charges_e": {"Si112": 3.17, "F121": -0.84}, "hirshfeld_charges_e": {"Si112": 0.6, "F121": -0.19}, "homo_lumo_gap_eV": {"r²SCAN+rVV10": 8.91, "HSE06-D3(BJ)": 9.39}}]}, "structures": {"about": "Positions in Å of the reacting groups and the atoms that hold them, with the vacuum along +z. The minima and saddles are r²SCAN+rVV10's. The slab is periodic in its plane, so two bonded atoms may be printed a cell apart.", "the path's start": "Si81 5.13 12.30 12.80; C111 4.93 11.63 14.50; Si112 4.25 12.87 15.69; C113 4.82 14.61 15.60; H114 4.27 15.22 16.33; H115 5.89 14.68 15.84; H116 4.66 15.04 14.61; F117 2.64 12.90 15.38; F118 4.33 12.32 17.17; H119 4.26 10.76 14.48; H120 5.90 11.28 14.87; F121 7.67 13.05 15.21; H122 7.30 13.13 14.34", "the saddle": "Si81 5.10 12.31 12.77; C111 4.99 11.59 14.49; Si112 4.37 13.07 15.78; C113 4.62 14.85 15.41; H114 3.73 15.41 15.71; H115 5.49 15.26 15.92; H116 4.74 15.01 14.34; F117 2.85 12.91 15.09; F118 3.89 12.57 17.20; H119 4.22 10.83 14.64; H120 5.93 10.98 14.47; F121 6.11 12.79 16.33; H122 5.78 11.97 15.46", "the path's end": "Si81 5.08 12.30 12.82; C111 4.97 11.49 14.46; Si112 3.62 14.57 16.71; C113 4.61 15.54 15.54; H114 3.96 16.12 14.87; H115 5.26 16.24 16.07; H116 5.24 14.90 14.92; F117 2.69 13.51 15.95; F118 2.66 15.45 17.59; H119 4.10 10.82 14.52; H120 5.87 10.89 14.64; F121 4.51 13.71 17.69; H122 4.89 12.21 15.28"}, "notes_on_the_results": {"doubts": ["The path's start lies 0.43 eV above the adsorbed complex. No path up to it was converged, so a higher saddle may lie there."]}, "run_times": ["relaxations with the learned potential PET-MAD and D3(BJ) (120 atoms): 167 s on 8 vCPUs (Intel Xeon).", "search for the step's paths with the learned potential PET-MAD and D3(BJ) (122 atoms): 2,766 s on 16 vCPUs (AMD EPYC).", "starts for a second search with the learned potential PET-MAD and D3(BJ) (122 atoms): 220 s on 8 vCPUs (Intel Xeon).", "searches for saddles and their ends with a learned potential, and not DFT (122 atoms): 38 s on one shared H100.", "single points on a second search's paths with the learned potential PET-MAD and D3(BJ) (122 atoms): 314 s on 4 vCPUs (AMD EPYC).", "search for the lowest product with the learned potential PET-MAD and D3(BJ) (122 atoms): 548 s on 16 vCPUs (AMD EPYC).", "first guesses at the step's saddles with the learned potential PET-MAD and D3(BJ) (122 atoms): 270 s on 16 vCPUs (Intel Xeon).", "relaxations with a learned potential, and not DFT (114 atoms): 30 s on one shared H100.", "checks of the proposed structures with the learned potential PET-MAD and D3(BJ) (122 atoms): 51 s on 8 vCPUs (AMD EPYC).", "search for adsorbed complexes with the learned potential PET-MAD and D3(BJ), 2 runs (122 atoms): 594 to 1,002 s each on 16 vCPUs (AMD EPYC, Intel Xeon).", "single points of a molecule or a capped cluster in HSE06-D3(BJ), ωB97M-V, r²SCAN+rVV10, in a triple-zeta basis, in PySCF, 6 runs (2 to 16 atoms): 10 to 115 s each on 8 vCPUs (AMD EPYC, Intel Xeon).", "CCSD(T) of a molecule or a capped cluster in a triple-zeta basis, with MP2 in a quadruple-zeta one, in PySCF, 4 runs (2 to 14 atoms): 10 to 174 s each on 8 vCPUs (AMD EPYC, Intel Xeon).", "CCSD(T) of a molecule or a capped cluster in a triple-zeta basis, with MP2 in a quadruple-zeta one, in PySCF, 2 runs (16 atoms): 213 to 221 s each on 16 vCPUs (AMD EPYC)."]}